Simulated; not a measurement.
{"formula": "Ba4Ag3Au", "space_group": "Pm", "property": "relaxed structure and formation energy", "method": {"name": "r²SCAN", "program": "dft", "known_error": "On alloys and other crystals with few anions or none in our tests, it missed measured formation enthalpies by 0.05 eV per atom and volumes by 1.5% on average. Its competing phases and elements may have used any of our builds. Put on one zero, their energies agreed within 0.13 meV per atom in nine of ten, but about one magnetic run in fifty ended in another state."}, "notes": ["A learned potential took the relaxation's first steps, and DFT finished it. No distortion of lower symmetry was looked for, except any that an order of spins or orbitals brings, so the crystal may be unstable against one.", "The values with spin–orbit coupling rest on a further run, with no atom moved. All the others leave it out.", "The hull is built from a list of measured and predicted phases of these elements, in the same method. Most of those were relaxed by a learned potential and then loosely by DFT, which in a few left the potential's cell as it was.", "In our tests the cohesive energies of 22 transition metals missed by 0.4 eV per atom on average, and a compound carries its elements' errors in proportion.", "The states at the Fermi level are averaged over about 0.1 eV.", "A label such as Ba1 counts that element's sites, in the structure's order.", "The formation energy is relative to bcc Ba, fcc Ag and fcc Au.", "Our list of phases has no other structure of this formula, so none was compared."], "structure": {"cell": {"a": 6.592, "b": 4.956, "c": 8.668, "beta": 90.14}, "sites": [["Ba", "1a", 0, 0, 0], ["Ba", "1a", 0.2295, 0, 0.4883], ["Ba", "1b", 0.4899, 0.5, 0.8617], ["Ba", "1b", 0.7294, 0.5, 0.3552], ["Ag", "1a", 0.4849, 0, 0.1423], ["Ag", "1a", 0.7484, 0, 0.6448], ["Ag", "1b", 0.9739, 0.5, 0.7102], ["Au", "1b", 0.2383, 0.5, 0.2132]], "relaxed_in": "r²SCAN", "before_relaxation": {"source": "a calculated one from the Open Quantum Materials Database", "space_group": "Pm", "cell": {"a": 6.621, "b": 4.988, "c": 8.645, "beta": 90.07}, "sites": [["Ba", "1a", 0, 0, 0], ["Ba", "1a", 0.2306, 0, 0.4912], ["Ba", "1b", 0.4932, 0.5, 0.8604], ["Ba", "1b", 0.7319, 0.5, 0.3552], ["Ag", "1a", 0.488, 0, 0.1422], ["Ag", "1a", 0.7429, 0, 0.6432], ["Ag", "1b", 0.9836, 0.5, 0.7113], ["Au", "1b", 0.2378, 0.5, 0.2131]]}}, "values": {"formation_energy_eV_per_atom": -0.398, "energy_above_hull_meV_per_atom": 0, "cohesive_energy_eV_per_atom": 2.92, "band_gap_eV": 0.0, "states_at_fermi_level_per_eV_per_atom": 0.64, "unenhanced_sommerfeld_coefficient_mJ_per_K2_per_mol_of_atoms": 1.52, "density_g_per_cm3": 6.27, "volume_Å3_per_atom": 35.4, "magnetic_order": "none", "formation_energy_with_spin_orbit_eV_per_atom": -0.397, "band_gap_with_spin_orbit_eV": 0.0, "states_at_fermi_level_with_spin_orbit_per_eV_per_atom": 0.64, "dimensions_of_bonding": 3, "is_polar": true, "nearest_neighbours_Å": {"Ag–Ag": 2.94, "Ag–Au": 3.03, "Ba–Ag": 3.42, "Ba–Au": 3.44}, "neighbours": {"Ba1": "5 Ag at 3.42 to 3.62 Å, 2 Au at 3.47 Å and 6 Ba (2 at 4.25 and 4 at 4.34 Å)", "Ba2": "2 Au at 3.44 Å, 5 Ag at 3.44 to 3.68 Å and 7 Ba (4 at 4.28, 2 at 4.42 and 1 at 4.49 Å)", "Ba3": "6 Ag at 3.45 to 3.64 Å, 1 Au at 3.47 Å and 6 Ba (2 at 4.25, 2 at 4.34 and 2 at 4.42 Å)", "Ba4": "2 Au at 3.46 and 3.58 Å, 5 Ag (1 at 3.47, 2 at 3.48 and 2 at 3.53 Å) and 6 Ba (4 at 4.28 and 2 at 4.34 Å)", "Ag1": "2 Au at 3.03 Å (110° apart) and 7 Ba at 3.42 to 3.62 Å", "Ag2 and Ag3": "2 Ag at 2.94 Å (115° apart) and 7 Ba at 3.45 to 3.68 Å", "Au": "2 Ag at 3.03 Å (110° apart) and 7 Ba at 3.44 to 3.58 Å"}, "lowest_mixture_of_other_formulas": [{"formula": "BaAg", "space_group": "Pnma", "share_of_atoms": 0.5, "formation_energy_eV_per_atom": -0.267, "structure_is_from": "the Materials Project"}, {"formula": "Ba2AgAu", "space_group": "Pmc2_1", "share_of_atoms": 0.5, "formation_energy_eV_per_atom": -0.529, "structure_is_from": "OQMD"}], "energy_above_that_mixture_meV_per_atom": 0}, "notes_on_the_results": {"notes": ["The relaxed crystal is itself among the listed phases, one from OQMD.", "No lower state came from starting with parallel or opposed spins."]}, "run_times": {"relaxation_and_ground_state": ["The learned potential PET-MAD, first guess at the structure, which DFT may not use (8 atoms): 14 s on 4 vCPUs (Intel Xeon).", "r²SCAN single point, 11 runs (8 atoms): from 17 s (120 k-points, light settings) to 59 s (120 k-points, spin-polarised, light settings) on 4 vCPUs (AMD EPYC), summing to 7.8 min.", "r²SCAN relaxation, 3 runs (8 atoms, 4 steps): from 13 s (144 k-points) to 28 s (300 k-points) on 16 vCPUs (AMD EPYC), summing to 60 s.", "r²SCAN single point with band energies (8 atoms, 144 k-points, bands at 232 k-points): 24 s on 16 vCPUs (AMD EPYC).", "r²SCAN single point with density of states (8 atoms, 80 k-points, 640-point k-mesh for the density of states): 14 s on 16 vCPUs (AMD EPYC).", "r²SCAN+SOC single point with density of states (8 atoms, 80 k-points, 640-point k-mesh for the density of states): 50 s on 16 vCPUs (AMD EPYC).", "Together these used 72 vCPU-minutes."]}}